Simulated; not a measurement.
{"property": "hyperfine couplings of a paramagnetic defect, as ESR and ENDOR would see them", "host": "orthorhombic Si₂N₂O", "formula": "Si2N2O", "defect": "a vacancy of N", "symbol": "v_N", "charge": 2, "spin_S": "1/2", "method": "Every coupling is calculated by DFT, and not measured, in the plane-wave PAW program VASP 6.6.1 (a patched build), with the tensors as in Szász, Hornos, Marsman and Gali (Phys. Rev. B 88, 075202). Each is under its method's name: the screened hybrid HSE06; DD-PBE0, an unscreened hybrid with a share of 1/ε∞ = 0.311 of exact exchange (with ε∞ from r²SCAN in our DFT code); the meta-GGA r²SCAN; or the GGA PBEsol. With less exact exchange a trapped carrier tends to spread further. The cell has 160 sites, on r²SCAN's lattice from our DFT code, with the Γ point alone, a cutoff of 400 eV and the PAW files N, O and Si_GW. The starting structure and the spin came from an earlier search over sites, shapes and spins, in r²SCAN and HSE06 in our DFT code. HSE06 relaxed it at that spin, aiming at forces under 0.05 eV/Å. Each method was then made self-consistent at that one structure and spin, from HSE06's orbitals. The contact term includes VASP's perturbative term for the core's polarisation at N and O, which VASP finds with a GGA's potential in every method. It leaves out the frozen core's polarisation at Si. The calculation is scalar-relativistic, with no spin–orbit coupling, and so has no g shift and no orbital term. It has no vibrations either. Nuclear spins, moments and abundances are from EasySpin's table, after Stone (IAEA INDC(NDS)-0658 and 0650).", "lab_check": "For nuclei other than transition-metal guests' own, the method passed its check against 73 measured couplings of 45 centres: HSE06's median error in a coupling's size was 7%, with 65 within 30%. DD-PBE0's was 7%, r²SCAN's 10% and PBEsol's 19%. HSE06's median error in 16 measured quadrupole couplings' sizes was 8%, and 58 of 71 centres had the point group of their source's model. Signs weren't checked, and many of the measured values were read from abstracts or from others' tables. Another 8 measured centres have no finished calculation.", "known_error": "In tests in HSE06 on a few centres, the largest coupling of the atom with the most spin changed by up to 7% in a cell twice as large (5 centres, in SiC, AlN, Si₃N₄ and HfO₂), by up to 3% with a higher cutoff and finer grids (9 centres), and by under 1% when relaxed further (10). In the first two of those tests, weaker couplings changed by up to 11% and 6%. All of those were at the Γ point. For five more centres in smaller cells of InGaZnO₄, In₂O₃ and ZnO, three of them at a mean-value point, the higher cutoff and finer grids changed none by over 4%. In narrower gaps the spin reaches further, and the errors are larger: for Se⁺ in Si, in PBEsol, 512 sites on a mesh changed the nearest Si's coupling by about 20%, and a weaker one by over a factor of two. Each PAW file was tested on a few small radicals or free ions, against all-electron X2C in PySCF in the same functional, with the coupling's operator by our own code. Each isotope below has VASP's error in a for the worst test with s-like spin, and for the worst with pure p or d spin, whose a comes from polarisation alone, where there was such a test. Those errors are percentages of the all-electron HSE06 value, and a positive one lies on the side away from zero. With p or d spin, much of r²SCAN's and PBEsol's difference from HSE06 in a is this error in the core's treatment, so b and the atoms' spins compare the functionals more fairly. The field gradients weren't tested in that way. Quadrupole couplings of B, Zn, Ga, Ge and In may be somewhat off. Searching 61 defects again, with three times the random moves, found a lower state at 7 of their 183 stable charges (4%).", "definitions": "Couplings are for H = S·A·I, with the state's whole spin S, and include the sign of the isotope's magnetic moment. The isotropic part a is the contact term. The axial part b is half of the dipolar principal value of largest size, so an axial tensor has a + 2b along its axis and a − b across it. At g = 2, 28.0 MHz splits a line by 1 mT. Vzz is the electric field gradient's principal value of largest size, and η is |Vxx − Vyy|/|Vzz|. In the methods other than HSE06, b and Vzz are from the principal values whose axes lie nearest to HSE06's. An atom's spin is the net spin, in electrons, of all the space that is nearer to it than to any other atom, so a vacancy's is shared among its neighbours. The parts by angular momentum are those within its PAW sphere, which misses much of a diffuse orbital and can take in some of a neighbour's. Places are in Å from the defect's middle. They and the axes are in the Cartesian frame of the primitive cell below. A small v is a vacancy.", "notes": ["In the search this charge was never the lowest, at any Fermi level in the gap, so it would be seen only out of equilibrium, as after light or irradiation."], "structure_in_HSE06": {"in_words": "A 3-fold site of N is empty. Of the host's other atoms, these have drawn together: Si–Si from 3.04 to 2.55 Å and N–Si from 3.23 to 2.03 Å.", "atoms_as_element_x_y_z_spin": ["Si -0.32 0.19 1.74 0.36", "Si 1.02 1.37 -0.78 0.27", "Si -0.52 -2.36 -1.22 0.01"]}, "spin_on_all_atoms_by_element": {"HSE06": {"N": 0.24, "O": 0.09, "Si": 0.67}, "DD-PBE0": {"N": 0.23, "O": 0.09, "Si": 0.68}, "r²SCAN": {"N": 0.25, "O": 0.09, "Si": 0.66}, "PBEsol": {"N": 0.27, "O": 0.1, "Si": 0.63}}, "isotopes": {"²⁹Si": {"I": "1/2", "γ/2π_MHz/T": -8.465, "natural_abundance_percent": 4.6832, "tests_on_radicals": {"with s-like spin": {"all_electron_a_in_HSE06_MHz": -416, "VASP's_error_percent": {"HSE06": 1, "r²SCAN": -5, "PBEsol": 2}}, "with pure p spin": {"all_electron_a_in_HSE06_MHz": -145, "VASP's_error_percent": {"HSE06": 3, "r²SCAN": -15, "PBEsol": 8}}, "VASP's_error_in_b_in_HSE06_percent": -1}}, "¹⁷O": {"I": "5/2", "γ/2π_MHz/T": -5.774, "Q_barn": -0.0256, "natural_abundance_percent": 0.038, "tests_on_radicals": {"with s-like spin": {"all_electron_a_in_HSE06_MHz": -275, "VASP's_error_percent": {"HSE06": 3, "r²SCAN": 15, "PBEsol": 6}}, "with pure p spin": {"all_electron_a_in_HSE06_MHz": -58.8, "VASP's_error_percent": {"HSE06": 5, "r²SCAN": 69, "PBEsol": 19}}, "VASP's_error_in_b_in_HSE06_percent": 2}}, "¹⁴N": {"I": "1", "γ/2π_MHz/T": 3.078, "Q_barn": 0.02044, "natural_abundance_percent": 99.632, "tests_on_radicals": {"with s-like spin": {"all_electron_a_in_HSE06_MHz": 127, "VASP's_error_percent": {"HSE06": 2, "r²SCAN": 13, "PBEsol": 5}}, "with pure p spin": {"all_electron_a_in_HSE06_MHz": 26.2, "VASP's_error_percent": {"HSE06": 6, "r²SCAN": 67, "PBEsol": 22}}, "VASP's_error_in_b_in_HSE06_percent": 3}}}, "about_the_shells": "No symmetry was imposed on the runs. The approximate point group has those of the crystal's operations that keep the nearby atoms within 0.07 Å (0.2 Å in a flexible network, if its bonds match), and the main spins and their couplings within 15%, in HSE06 or on a mesh if one was run. Spins and tensors are averaged over it, since the supercell and its k-point often have less symmetry than the defect. Where they split like nuclei by more than that, the group found is too low. A shell is the nuclei of one element that lie about as far from the defect's middle and whose principal values match within about 5% of the largest, by symmetry or by chance. Its values are their mean, and its place, neighbours and axis are those of one of them. Only the defect's own atoms, those with the most spin and the most strongly coupled are given, and none that lies nearly as close to the defect's image in the next cell. The values are for one frozen structure, whose spin can be gathered on fewer atoms than ESR finds. A real centre that hops or tunnels between like distortions shows their average, and one on another of the host's sites may differ.", "approximate_point_group": "C1", "shells": [{"nucleus": "²⁹Si", "count": 1, "role": "the one with the most spin in HSE06", "place_Å": "-0.32 0.19 1.74", "neighbours": "1 O at 1.59 Å and 2 N at 1.69 to 1.70 Å", "spin_on_each_atom": {"HSE06": 0.357, "DD-PBE0": 0.361, "r²SCAN": 0.352, "PBEsol": 0.329}, "spin_in_its_sphere_in_HSE06": {"s": 0.028, "p": 0.079, "d": 0.017}, "isotropic_a_MHz": {"HSE06": -241, "DD-PBE0": -240, "r²SCAN": -269, "PBEsol": -245}, "axial_b_MHz": {"HSE06": -28.7, "DD-PBE0": -29.0, "r²SCAN": -28.6, "PBEsol": -26.5}, "principal_values_in_HSE06_MHz": [-299, -213, -212], "axis_of_b_in_HSE06": "-0.24 -0.01 0.97"}, {"nucleus": "²⁹Si", "count": 1, "place_Å": "1.02 1.37 -0.78", "from_the_nearest_atom_with_the_most_spin_Å": 3.09, "neighbours": "1 O at 1.59 Å and 2 N at 1.68 to 1.69 Å", "spin_on_each_atom": {"HSE06": 0.275, "DD-PBE0": 0.277, "r²SCAN": 0.269, "PBEsol": 0.256}, "spin_in_its_sphere_in_HSE06": {"s": 0.016, "p": 0.051, "d": 0.017}, "isotropic_a_MHz": {"HSE06": -138, "DD-PBE0": -135, "r²SCAN": -158, "PBEsol": -148}, "axial_b_MHz": {"HSE06": -19.6, "DD-PBE0": -19.7, "r²SCAN": -19.5, "PBEsol": -18.3}, "principal_values_in_HSE06_MHz": [-177, -119, -118], "axis_of_b_in_HSE06": "0.42 0.78 -0.47"}, {"nucleus": "¹⁷O", "count": 1, "place_Å": "2.49 0.87 -0.45", "from_the_nearest_atom_with_the_most_spin_Å": 3.64, "neighbours": "2 Si at 1.59 to 1.67 Å", "spin_on_each_atom": {"HSE06": 0.037, "DD-PBE0": 0.037, "r²SCAN": 0.037, "PBEsol": 0.038}, "spin_in_its_sphere_in_HSE06": {"s": 0.005, "p": 0.022}, "isotropic_a_MHz": {"HSE06": -42.8, "DD-PBE0": -43.2, "r²SCAN": -45.9, "PBEsol": -40.6}, "core's_part_of_a_in_HSE06_MHz": 3.0, "axial_b_MHz": {"HSE06": -4.84, "DD-PBE0": -4.84, "r²SCAN": -5.12, "PBEsol": -4.85}, "principal_values_in_HSE06_MHz": [-52.5, -38.2, -37.7], "axis_of_b_in_HSE06": "0.82 0.44 -0.38", "quadrupole_coupling_eQVzz/h_MHz": {"HSE06": -5.6, "DD-PBE0": -5.64, "r²SCAN": -5.37, "PBEsol": -5.27}, "η_in_HSE06": 0.29}, {"nucleus": "¹⁷O", "count": 1, "place_Å": "-1.89 0.48 1.70", "from_the_nearest_atom_with_the_most_spin_Å": 1.59, "neighbours": "2 Si at 1.59 to 1.65 Å", "spin_on_each_atom": {"HSE06": 0.045, "DD-PBE0": 0.045, "r²SCAN": 0.046, "PBEsol": 0.048}, "spin_in_its_sphere_in_HSE06": {"s": 0.003, "p": 0.034}, "isotropic_a_MHz": {"HSE06": -27.8, "DD-PBE0": -28.4, "r²SCAN": -30.8, "PBEsol": -25.2}, "core's_part_of_a_in_HSE06_MHz": 5.49, "axial_b_MHz": {"HSE06": -7.27, "DD-PBE0": -7.25, "r²SCAN": -7.57, "PBEsol": -7.33}, "principal_values_in_HSE06_MHz": [-42.4, -20.8, -20.3], "axis_of_b_in_HSE06": "-0.54 0.07 0.84", "quadrupole_coupling_eQVzz/h_MHz": {"HSE06": -5.6, "DD-PBE0": -5.64, "r²SCAN": -5.35, "PBEsol": -5.26}, "η_in_HSE06": 0.28}, {"nucleus": "¹⁴N", "count": 1, "place_Å": "0.54 2.77 0.02", "from_the_nearest_atom_with_the_most_spin_Å": 3.21, "neighbours": "3 Si at 1.68 to 1.75 Å", "spin_on_each_atom": {"HSE06": 0.09, "DD-PBE0": 0.089, "r²SCAN": 0.092, "PBEsol": 0.096}, "spin_in_its_sphere_in_HSE06": {"s": 0.005, "p": 0.063}, "isotropic_a_MHz": {"HSE06": 10.9, "DD-PBE0": 11.5, "r²SCAN": 12.9, "PBEsol": 8.05}, "core's_part_of_a_in_HSE06_MHz": -4.79, "axial_b_MHz": {"HSE06": 5.01, "DD-PBE0": 4.96, "r²SCAN": 5.25, "PBEsol": 5.08}, "principal_values_in_HSE06_MHz": [21.0, 6.0, 5.87], "axis_of_b_in_HSE06": "0.48 0.87 -0.09", "quadrupole_coupling_eQVzz/h_MHz": {"HSE06": -1.76, "DD-PBE0": -1.78, "r²SCAN": -1.65, "PBEsol": -1.59}, "η_in_HSE06": 0.32}, {"nucleus": "¹⁴N", "count": 1, "place_Å": "0.59 1.42 2.45", "from_the_nearest_atom_with_the_most_spin_Å": 1.69, "neighbours": "3 Si at 1.69 to 1.74 Å", "spin_on_each_atom": {"HSE06": 0.054, "DD-PBE0": 0.054, "r²SCAN": 0.054, "PBEsol": 0.057}, "spin_in_its_sphere_in_HSE06": {"s": 0.005, "p": 0.036}, "isotropic_a_MHz": {"HSE06": 12.6, "DD-PBE0": 13.1, "r²SCAN": 13.9, "PBEsol": 10.6}, "core's_part_of_a_in_HSE06_MHz": -2.57, "axial_b_MHz": {"HSE06": 2.98, "DD-PBE0": 2.96, "r²SCAN": 3.06, "PBEsol": 2.96}, "principal_values_in_HSE06_MHz": [18.6, 9.74, 9.59], "axis_of_b_in_HSE06": "-0.14 0.63 0.76", "quadrupole_coupling_eQVzz/h_MHz": {"HSE06": -2.22, "DD-PBE0": -2.24, "r²SCAN": -2.11, "PBEsol": -2.05}, "η_in_HSE06": 0.26}, {"nucleus": "²⁹Si", "count": 1, "place_Å": "-0.34 -1.51 4.10", "from_the_nearest_atom_with_the_most_spin_Å": 2.91, "neighbours": "1 O at 1.62 Å and 3 N at 1.71 to 1.75 Å", "spin_on_each_atom": {"HSE06": 0.006, "DD-PBE0": 0.006, "r²SCAN": 0.006, "PBEsol": 0.006}, "spin_in_its_sphere_in_HSE06": {"s": 0.001, "p": 0.003, "d": 0.001}, "isotropic_a_MHz": {"HSE06": -12.9, "DD-PBE0": -12.8, "r²SCAN": -14.0, "PBEsol": -13.2}, "axial_b_MHz": {"HSE06": -1.3, "DD-PBE0": -1.3, "r²SCAN": -1.34, "PBEsol": -1.29}, "principal_values_in_HSE06_MHz": [-15.4, -11.6, -11.5], "axis_of_b_in_HSE06": "-0.28 0.01 0.96"}, {"nucleus": "²⁹Si", "count": 1, "place_Å": "4.09 1.23 -0.74", "from_the_nearest_atom_with_the_most_spin_Å": 5.17, "neighbours": "1 O at 1.67 Å and 3 N at 1.71 to 1.72 Å", "spin_on_each_atom": {"HSE06": 0.004, "DD-PBE0": 0.004, "r²SCAN": 0.004, "PBEsol": 0.004}, "spin_in_its_sphere_in_HSE06": {"s": 0.001, "p": 0.003, "d": 0.001}, "isotropic_a_MHz": {"HSE06": -9.85, "DD-PBE0": -9.74, "r²SCAN": -10.6, "PBEsol": -10.3}, "axial_b_MHz": {"HSE06": -1.24, "DD-PBE0": -1.24, "r²SCAN": -1.24, "PBEsol": -1.18}, "principal_values_in_HSE06_MHz": [-12.3, -8.62, -8.6], "axis_of_b_in_HSE06": "0.98 0.14 -0.13"}], "agreement_between_methods": {"about": "Each is against HSE06. The overlap is 1 − Σ|s − s′|/Σ(|s| + |s′|) over all atoms, and is 1 where their spins are the same. The counts and the mean are over the shells above that have a principal value of 5 MHz or more in HSE06, and the mean is of the changes' sizes, in the principal value whose axis lies nearest to that of HSE06's largest.", "DD-PBE0": {"overlap_of_the_atoms'_spins": 0.99, "shells_with_the_same_sign_of_a": "8 of 8", "same_strongest_shell": true, "mean_change_in_the_largest_principal_value_percent": 1}, "r²SCAN": {"overlap_of_the_atoms'_spins": 0.99, "shells_with_the_same_sign_of_a": "8 of 8", "same_strongest_shell": true, "mean_change_in_the_largest_principal_value_percent": 9}, "PBEsol": {"overlap_of_the_atoms'_spins": 0.95, "shells_with_the_same_sign_of_a": "8 of 8", "same_strongest_shell": true, "mean_change_in_the_largest_principal_value_percent": 5}}, "host_crystal": {"space_group": "Cmc2_1", "primitive_cell_Å": ["0.0000 0.0000 4.8559", "4.4423 2.7505 0.0000", "-4.4423 2.7505 0.0000"], "supercell_matrix": [[-2, 2, 1], [-2, -2, -1], [0, -2, 1]], "nearest_image_Å": 13.5}, "run_times": ["a rough start in PBEsol or PBEsol+U, an HSE06 relaxation, and the couplings in HSE06 and then in the three other methods, in VASP (159 atoms): 4,381 s on 16 vCPUs (AMD EPYC)."]}